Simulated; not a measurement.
{"title": "A matched pair for the selective deposition of Ru: Ru(EtCp)₂, with Si(nBu)(OH)₃ as the inhibitor, on Ru(0001) and on SiO₂", "precursor": "Ru(EtCp)₂ [bis(ethylcyclopentadienyl)ruthenium]", "inhibitor": "Si(nBu)(OH)₃ [butyltrihydroxysilane]", "co-reactant": "H₂ [hydrogen]", "series": ["Selective deposition: Ru(EtCp)₂ [bis(ethylcyclopentadienyl)ruthenium], after each inhibitor, on two surfaces. The first is bare Ru(0001), and the second is amorphous SiO₂ with 4.1 OH per nm²"], "method": "Plane-wave PAW DFT, on periodic slabs. Learned potentials quenched any glass and proposed the poses and paths, and r²SCAN+rVV10 refined the lowest, so it gives the structures, bond lengths and charges. The other functionals' energies are single points on those structures, with hybrids only where the slab has a gap. A lower pose or path may exist, and only a few sorts of first reaction were searched. On a layer those were up to three sorts at what is left of the surface, and one attack on the inhibitor.", "known_errors": "Such calculations failed our test of whether they predict a measured selectivity. A kinetic rule, which we fixed beforehand, turned their energies into a call of growth on one surface, on the other, or with no selectivity. It was right for 22 of 50 published cases (44%), where always saying “no selectivity” is right for 25. Of the 25 selective cases it got 6 and had 3 backwards, and it called 9 of the other 25 selective. Where all the functionals agreed it was right for 19 of 38. On 24 further cases it got 11, as does that same guess. This tests the slabs, the energies and that rule together, and says nothing of any one energy's accuracy. The simpler comparisons of rates that are given here weren't tested themselves, and neither they nor the methods' agreement should be read as a forecast of whether or where a film grows. Each surface is one small, ideal patch, which is taken to stay as it is. A rate is that of the most reactive site that was found, however scarce, so a face with few such sites can seem as reactive as one with many. Steps, grain boundaries, dirt, later reactions, the precursor's decomposition in the gas and the growth of nuclei are left out, so a ratio of first steps' rates isn't a film's selectivity. This method's transition states missed our check against measurements: r²SCAN+rVV10 put 18 of 19, mostly of small molecules on silicon and metals, lower against the gas than experiments do, and was off by 0.38 eV on average (76% of their mean size, or 3.7 decades in a rate at 250 °C), and rev-vdW-DF2 by 0.30 eV (59%). A second check judged r²SCAN+rVV10's mean errors by pass marks that we fixed beforehand. Its measurements are mostly of small molecules, and its desorptions mostly of weakly bound ones, near 200 K. The 55 free-energy barriers to desorption from metals were 22% off, mostly too high, which passes, but is no better than guessing one value for all (rev-vdW-DF2 was 30% off, mostly too low, and misses). Without Au and Ag r²SCAN+rVV10's error is 32%, which would miss. The 31 on bare oxides and graphite were 18% off, which passes (rev-vdW-DF2 was 29% off, and misses). The 20 prefactors of desorption were 1.5 decades off, mostly too high, which only just passes, but is no better than guessing one value for all. The 16 free-energy barriers to a first reaction on metals were 26% off, mostly too low, which misses (rev-vdW-DF2 was 26% off, mostly too low, and misses). The 14 free-energy barriers to a layer's decomposition on metals were 51% off, mostly too high, which misses, and is no better than guessing one value for all (rev-vdW-DF2 was 50% off, and misses). The worst was four times too high, in a perfect layer that left its fragments no free site, and 3 more layers gave no value. The 10 chances that a precursor reacts at a collision were 4.2 decades off, too high in 8, which misses, and is no better than guessing one value for all (rev-vdW-DF2 was 4.0 decades off, too high in 8, and misses). About half of those references are our estimates from the dose that saturates a face, whereas the calculation is for its best site. The 12 chances that H₂ or CH₄ reacts at a collision with a metal were 1.6 decades off, too high in 12, which passes (rev-vdW-DF2 was 1.0 decades off, too high in 10, and passes). The 43 full layers' densities were 27% off, which misses. On metals the outcome was right for 42 of 43 molecules that react on heating, and 18 of 27 that leave whole, which misses. Another 5 of its slowest cases hadn't ended. No rate was checked for a precursor of Mo, Ru or Hf, on a native oxide, or for any precursor on a layer. The SiO₂ slab isn't in its lowest form. The values here count from the slab as it was prepared, unless they say otherwise.", "definitions": "Energies are electronic ones, in eV, with no zero-point term. A binding energy, a top and a reaction energy count from the surface and the molecule apart, and are negative where they lie lower. A reaction's top is its highest saddle, or what stands in for one, and its products may lie higher still. Its barrier is that top above the whole molecule's bound state, as it's given. No barrier was searched between that state and the gas or a path's start, so the desorption barrier is taken as the binding's size. A reaction's values are those of the site where its path was followed, and its product may lie lower at another. A table of the fastest reaction's rates takes each method's own fastest at each temperature. But on a layer each reaction's way in from the gas was followed too, and gives the top where it's the harder step. A layer's loss counts from the intact layer, with any co-reactant apart. It's that of one of the better-held molecules, so a weaker one may go sooner, and the last ones later. A method that has no value for it is given r²SCAN+rVV10's in the fates. Those and the uptakes are a freshly dosed layer's, before any co-reactant. A star marks what is bound to the surface, and ·H a molecule or ligand that has taken up a hydrogen.", "rates": {"about": "Rates are by transition-state theory, from each named method's energies on r²SCAN+rVV10's structures, with a value for each temperature. The spread is the range of the methods' logarithms. rev-vdW-DF2 and optB88-vdW are close kin, so their agreement shows little. Gases are ideal, with their translation, rigid rotation, symmetry number and spin. Calculated vibrations are r²SCAN+rVV10's harmonic ones, of the whole molecule and of the surface's light atoms that it engages. A small imaginary one counts as real, and any under 50 cm⁻¹ is raised to that. Estimated vibrations come from a rule of ours, which turns a gas's rigid motions into soft vibrations and is fitted to calculated ones, so their prefactors are only typical ones. On 919 calculated states, most of them outside that fit, it misses the free energy's thermal part by 12% on average (about 13-fold in a rate at 280 °C), and by far more with bulky ligands, so it's shifted to match a like calculated state where there is one. For a bulky precursor that is bonded or reacting on an insulator's layer, that shift instead comes from fits of ours to how tightly its structure is held, made on about 4,000 calculated states. With each face left out in turn, they miss those states' thermal part by 5% on average (about threefold in a rate at 250 °C). They're less sure in the most crowded states, and at a top that is no saddle. On a conductor's layer the same fits are used, and are less sure, since they were made on insulators. They're corrected there by half of their mean miss on the clean face, for that precursor or else for others. Every site is taken to cover 0.2 nm², to match the calculated one, to ignore its neighbours and to trap each molecule that strikes it while it's empty. Desorption follows from that by detailed balance. “At once” marks a constant over kT/h, about 10¹³ s⁻¹, where this theory fails and no spread is given. A reaction's rate is how fast an unreacted site is converted for good, if that were its only reaction. A product can fall back until its by-product leaves, or until a further step uses it up, which is assumed to take a second. Only the time that a site spends unreacted is counted, so a rate can exceed that step's. A layer's group that leaves as a molecule counts as lost only once it's in the gas. An H atom that splits off an arriving molecule on a metal is assumed not to return. The rate includes the wait for a molecule, so it can't exceed the collisions, and methods that all reach that limit may still differ on the barrier. Tunnelling, other conformers and a weakly bound molecule's free gliding are left out, so the spread isn't the whole error. These are single steps on an ideal face, and not rates of growth.", "celsius": [150, 250, 350], "pressures_Pa": {"precursor": 10, "inhibitor": 100, "co-reactant": 100}}, "surfaces": {"Ru(0001)": {"is": "bare Ru(0001)", "work_function_eV": {"r²SCAN+rVV10": 5.15}}, "SiO₂": {"is": "amorphous SiO₂ with 4.1 OH per nm²", "note": "This is one patch of 1.5 nm² of one glass, whose sites differ from each other and from other patches'. It has strained small rings, and hollows about 5 Å deep.", "slab's_band_edges_from_the_vacuum_eV": {"r²SCAN+rVV10": {"highest_filled": -8.15, "lowest_empty": -1.93}, "HSE06-D3(BJ)": {"highest_filled": -9.09, "lowest_empty": -1.75}}}}, "precursor_on_the_clean_surfaces": {"Ru(0001)": {"cell": "1.01 nm², 64 atoms before the gas, 3×3 k-points and 510 eV", "doubts": ["Some of these results are doubtful; see the notes after them."], "whole_molecule": {"held_by": "3 bonds between its Ru and the face's Ru and 5 bonds between its C and the face's Ru", "shortest_distances_Å": {"its Ru to the face's Ru": 2.56, "its C to the face's Ru": 2.14}, "its_most_stretched_bond": "Ru–C, by 114%", "bader_charge_of_the_bound_molecule_e": -0.38, "binding_energy_eV": {"r²SCAN+rVV10": -3.15, "rev-vdW-DF2": -2.7, "optB88-vdW": -2.62, "spread": "0.53 eV (17%)"}, "vibrations": "calculated", "desorption": {"log10_prefactor_per_second_at_250_C": 18.1, "log10_rate_constant_per_second": {"r²SCAN+rVV10": [-20.3, -13.0, -8.0], "rev-vdW-DF2": [-15.0, -8.6, -4.3], "optB88-vdW": [-14.0, -7.9, -3.7], "spread": [6.3, 5.1, 4.3]}}}, "fastest_reaction_by_r²SCAN+rVV10_at_250_C": {"equation": "Ru(EtCp)₂ → C₁₄H₁₇Ru* + H*, by C–H scission", "doubts": ["Its top is the highest structure on the lowest way through all that DFT's search calculated, and may be no true saddle.", "Some of these results are doubtful; see the notes after them."], "sort": "scission of one of its C–H bonds", "lengths_at_its_top_Å": {"C–H, parting": 1.44}, "bader_charge_of_the_gas's_atoms_at_its_end_e": -0.59, "reaction_energy_eV": {"r²SCAN+rVV10": -3.94, "rev-vdW-DF2": -3.44, "optB88-vdW": -3.31, "spread": "0.63 eV (16%)"}, "vibrations": "calculated", "log10_prefactor_per_second_at_250_C": 13.0, "notes_on_the_results": {"doubts": ["An approximate top stands in for its transition state, so its rate is rough.", "On its path the molecule comes near its periodic image, so the values include that contact."]}}, "other_reactions": [{"equation": "Ru(EtCp)₂ → Ru(EtCp)* + EtCp*", "no_result": "DFT followed it, but its top, its product or its rate was unsound, so its values are left out. As calculated it wasn't clearly faster than those that are given, though it might be."}], "notes_on_the_results": {"doubts": ["The bound molecule comes within 2.3 Å of its periodic image, so its energy includes that contact.", "The bound molecule has a bond far longer than in the gas (Ru–C, by 114%), so it's only loosely called whole. Its binding, and the barriers that count from it, are those of a molecule that has already opened or partly come apart."]}}, "SiO₂": "It isn't given here."}, "inhibitor_on_the_clean_surfaces": {"Ru(0001)": {"cell": "1.01 nm², 64 atoms before the gas, 3×3 k-points and 540 eV", "whole_molecule": {"held_by": "2 bonds between its O and the face's Ru", "shortest_distances_Å": {"its O to the face's Ru": 2.26}, "bader_charge_of_the_bound_molecule_e": -0.01, "binding_energy_eV": {"r²SCAN+rVV10": -1.7, "rev-vdW-DF2": -1.33, "optB88-vdW": -1.43, "spread": "0.37 eV (22%)"}, "vibrations": "calculated", "desorption": {"log10_prefactor_per_second_at_250_C": 19.1, "log10_rate_constant_per_second": {"r²SCAN+rVV10": [-0.4, 3.4, 5.9], "rev-vdW-DF2": [4.0, 6.9, 8.8], "optB88-vdW": [2.8, 5.9, 8.0], "spread": [4.4, 3.5, 2.9]}}}, "fastest_reaction_by_r²SCAN+rVV10_at_250_C": {"equation": "Si(nBu)(OH)₃ → C₄H₁₁O₃Si* + H*, by O–H scission", "doubts": ["Some of these results are doubtful; see the notes after them."], "sort": "scission of its O–H bond", "lengths_at_its_top_Å": {"O–H, parting": 1.32}, "bader_charge_of_the_gas's_atoms_at_its_end_e": -0.88, "reaction_energy_eV": {"r²SCAN+rVV10": -2.53, "rev-vdW-DF2": -2.09, "optB88-vdW": -2.16, "spread": "0.44 eV (17%)"}, "vibrations": "calculated and estimated", "log10_prefactor_per_second_at_250_C": 12.8, "notes_on_the_results": {"doubts": ["Its reaction energy is that of a lower form of the product, to which no way was calculated."]}}, "other_reactions": [{"equation": "Si(nBu)(OH)₃ → Si(nBu)(OH)₂* + OH*", "r²SCAN+rVV10": {"reaction_energy_eV": -1.98}, "notes_on_the_results": {"doubts": ["At 250 °C its product mostly falls back."]}}, {"equation": "Si(nBu)(OH)₃ → C₄H₁₁O₃Si* + H*, by C–H scission", "doubts": ["Some of these results are doubtful; see the notes after them."], "r²SCAN+rVV10": {"reaction_energy_eV": -2.15}, "notes_on_the_results": {"doubts": ["On its path the molecule comes near its periodic image, so the values include that contact.", "Its reaction energy is that of a lower form of the product, to which no way was calculated."]}}]}, "SiO₂": {"cell": "1.45 nm², 101 atoms before the gas, 1×1 k-points and 540 eV", "whole_molecule": {"held_by": "2 hydrogen bonds between its O and the face's H and 1 hydrogen bond between its H and the face's O", "shortest_distances_Å": {"its O to the face's H": 1.68, "its H to the face's O": 1.81}, "bader_charge_of_the_bound_molecule_e": 0.05, "binding_energy_eV": {"r²SCAN+rVV10": -1.39, "rev-vdW-DF2": -1.3, "optB88-vdW": -1.59, "HSE06-D3(BJ)": -1.47, "ωB97M-V": -1.37, "spread": "0.29 eV (21%)"}, "vibrations": "calculated", "desorption": {"log10_prefactor_per_second_at_250_C": 20.2, "log10_rate_constant_per_second": {"r²SCAN+rVV10": [4.9, 7.9, 9.8], "rev-vdW-DF2": [5.9, 8.6, 10.5], "optB88-vdW": [2.5, 5.9, 8.2], "HSE06-D3(BJ)": [3.9, 7.0, 9.1], "ωB97M-V": [5.1, 8.0, 10.0], "spread": [3.4, 2.7, 2.3]}}}, "fastest_reaction_by_r²SCAN+rVV10_at_250_C": {"equation": "Si(nBu)(OH)₃ → C₄H₁₁O₃Si* + H*, by O–H scission, opening one of the face's Si–O bonds", "doubts": ["Some of these results are doubtful; see the notes after them."], "sort": "scission of its O–H bond", "lengths_at_its_top_Å": {"O–H, parting": 1.17, "O–Si, parting": 1.9, "H–O, forming": 1.25, "O–Si, forming": 1.75}, "bader_charge_of_the_gas's_atoms_at_its_end_e": -0.15, "reaction_energy_eV": {"r²SCAN+rVV10": -1.78, "rev-vdW-DF2": -1.49, "optB88-vdW": -1.77, "HSE06-D3(BJ)": -1.81, "ωB97M-V": -1.77, "spread": "0.32 eV (18%)"}, "vibrations": "calculated", "log10_prefactor_per_second_at_250_C": 13.4, "notes_on_the_results": {"doubts": ["By r²SCAN+rVV10 at 250 °C its product mostly falls back, so its rate rests on the assumed further step, and would be higher if that is quicker.", "Its reaction energy is that of a lower form of the product, to which no way was calculated."]}}, "other_reactions": [{"equation": "O–H* + Si(nBu)(OH)₃ → O–Si(nBu)(OH)₂* + H₂O", "r²SCAN+rVV10": {"reaction_energy_with_the_by_product_in_the_gas_eV": -0.87, "the_same_with_the_product_settled_to_a_lower_form_which_the_rates_do_not_use_eV": -1.05}}, {"equation": "OH* + Si(nBu)(OH)₃ → C₄H₁₁O₃Si* + H₂O", "r²SCAN+rVV10": {"reaction_energy_with_the_by_product_in_the_gas_eV": -0.67}}]}}, "inhibitor_layers": {"Ru(0001)": {"form": "a layer of SiC₄H₁₁O₃ from Si(nBu)(OH)₃, held by O–Ru bonds (Si(nBu)(OH)₃ → SiC₄H₁₁O₃* + ½ H₂)", "molecules_in_the_cell": 8, "molecules_per_nm2": 5.1, "height_Å": 8.7, "bonds_to_the_face": {"O–Ru": {"for_each_molecule": 2.6, "mean_Å": 2.19}}, "share_of_the_face_hidden_from_above": 1.0, "widest_opening_from_above_Å": 0.2, "widest_opening_with_one_missing_Å": 1.7, "energy_of_adding_the_first_eV": {"r²SCAN+rVV10": -1.85, "rev-vdW-DF2": -1.52, "optB88-vdW": -1.66, "spread": "0.33 eV (18%)"}, "loss_by_heat": {"equation": "2 SiC₄H₁₁O₃* → SiC₄H₁₂O₃* + C₄H₉ + SiHO₃*", "doubts": ["Some of these results are doubtful; see the notes after them."], "vibrations": "calculated and estimated", "log10_rate_of_crossing_its_top_per_molecule_per_second": {"r²SCAN+rVV10": [-17.4, -11.4, -7.4], "rev-vdW-DF2": [-16.5, -10.7, -6.8], "optB88-vdW": [-17.3, -11.3, -7.3], "spread": [0.9, 0.7, 0.6]}, "notes_on_the_results": {"doubts": ["By r²SCAN+rVV10 at 250 °C its product mostly falls back, so its rate of crossing is an upper limit on its decomposing by this path.", "In 2 SiC₄H₁₁O₃* → SiC₄H₁₂O₃* + C₄H₉ + SiHO₃* nothing was followed to the gas. Its products lie where the path ended, which may be far above their lowest places. So the molecule may decompose nearly as fast as it crosses that top."]}}}, "SiO₂": {"form": "a layer of SiC₄H₁₁O₂ from Si(nBu)(OH)₃, held by Si–O bonds, in place of some of the face's H (Si(nBu)(OH)₃ + H* → SiC₄H₁₁O₂* + H₂O)", "molecules_in_the_cell": 4, "molecules_per_nm2": 2.8, "height_Å": 4.8, "bonds_to_the_face": {"Si–O": {"for_each_molecule": 1.0, "mean_Å": 1.65}}, "hydrogen_bonds": {"its O–H to the face's O": {"for_each_molecule": 0.5, "mean_Å": 2.04}}, "share_of_the_face_hidden_from_above": 0.89, "widest_opening_from_above_Å": 2.5, "widest_opening_with_one_missing_Å": 3.5, "face's_protons_left_in_the_cell": {"O–H": 2}, "energy_of_adding_the_first_eV": {"r²SCAN+rVV10": -1.05, "rev-vdW-DF2": -0.99, "optB88-vdW": -1.16, "HSE06-D3(BJ)": -1.14, "ωB97M-V": -1.03, "spread": "0.17 eV (16%)"}, "loss_by_heat": {"equation": "C₄H₁₁O₃Si* + H* → Si(nBu)(OH)₃", "doubts": ["Some of these results are doubtful; see the notes after them."], "note": "In r²SCAN+rVV10 its top is crossed far faster than this, and the rate is set by the escape of what leaves.", "reaction_energy_with_the_by_product_adsorbed_eV": {"r²SCAN+rVV10": 1.65, "rev-vdW-DF2": 1.41, "optB88-vdW": 1.43, "HSE06-D3(BJ)": 1.68, "ωB97M-V": 1.61, "spread": "0.27 eV (16%)"}, "reaction_energy_with_the_by_product_in_the_gas_eV": {"r²SCAN+rVV10": 3.05, "rev-vdW-DF2": 2.75, "optB88-vdW": 3.1, "HSE06-D3(BJ)": 3.12, "ωB97M-V": 3.02, "spread": "0.37 eV (12%)"}, "vibrations": "calculated", "log10_rate_per_molecule_per_second": {"r²SCAN+rVV10": [-14.2, -7.5, -3.0], "rev-vdW-DF2": [-10.7, -4.7, -0.6], "optB88-vdW": [-14.8, -8.0, -3.4], "HSE06-D3(BJ)": [-15.1, -8.2, -3.6], "ωB97M-V": [-13.8, -7.2, -2.7], "spread": [4.4, 3.5, 3.0]}, "notes_on_the_results": {"doubts": ["A stretch of its way has no located saddle, and a higher one may lie there.", "One of its bonds parts where no saddle was located, so its saddle is that of another stage."]}}, "loss_by_H₂": {"equation": "C₄H₁₁O₂Si* + H₂ → C₄H₁₂O₂Si + H*", "reaction_energy_with_the_by_product_in_the_gas_eV": {"r²SCAN+rVV10": 2.25, "rev-vdW-DF2": 2.11, "optB88-vdW": 2.45, "HSE06-D3(BJ)": 2.19, "ωB97M-V": 2.26, "spread": "0.34 eV (15%)"}, "vibrations": "calculated", "log10_rate_per_molecule_per_second": {"r²SCAN+rVV10": [-27.3, -21.4, -17.3], "rev-vdW-DF2": [-26.5, -20.7, -16.8], "optB88-vdW": [-27.1, -21.2, -17.2], "HSE06-D3(BJ)": [-27.1, -21.2, -17.2], "ωB97M-V": [-28.5, -22.3, -18.2], "spread": [2.0, 1.6, 1.4]}}}}, "precursor_on_a_full_layer": {"Ru(0001)": {"cell": "1.57 nm², with 252 atoms in the slab and its layer, 2×2 k-points and a cutoff of 540 eV", "not_searched": ["The clean face's reaction Ru(EtCp)₂ → Ru(EtCp)* + EtCp* wasn't searched here."], "whole_molecule": {"held_by": "no bond or hydrogen bond, going by distances", "shortest_distances_Å": {"its H to an inhibitor's H": 2.3}, "height_of_its_Ru_above_the_undisturbed_layer's_highest_heavy_atom_Å": 2.4, "bader_charge_of_the_bound_molecule_e": 0.01, "binding_energy_eV": {"r²SCAN+rVV10": -0.7, "rev-vdW-DF2": -0.6, "optB88-vdW": -0.87, "spread": "0.27 eV (39%)"}, "vibrations": "estimated", "desorption": {"log10_prefactor_per_second_at_250_C": 18.2, "log10_rate_constant_per_second": {"r²SCAN+rVV10": [11.3, 12.6, "at once"], "rev-vdW-DF2": [12.5, "at once", "at once"], "optB88-vdW": [9.2, 10.9, 12.1], "spread": [3.3, null, null]}}}}, "SiO₂": {"cell": "1.45 nm², with 169 atoms in the slab and its layer, 1×1 k-points and a cutoff of 540 eV", "whole_molecule": {"held_by": "no bond or hydrogen bond, going by distances", "shortest_distances_Å": {"its H to an inhibitor's O": 2.41}, "height_of_its_Ru_above_the_undisturbed_layer's_highest_heavy_atom_Å": 0.2, "bader_charge_of_the_bound_molecule_e": 0.01, "binding_energy_eV": {"r²SCAN+rVV10": -0.88, "rev-vdW-DF2": -0.77, "optB88-vdW": -1.21, "HSE06-D3(BJ)": -0.88, "ωB97M-V": -1.04, "spread": "0.44 eV (50%)"}, "vibrations": "estimated", "desorption": {"log10_prefactor_per_second_at_250_C": 18.2, "log10_rate_constant_per_second": {"r²SCAN+rVV10": [9.1, 10.9, 12.0], "rev-vdW-DF2": [10.4, 11.9, 12.9], "optB88-vdW": [5.1, 7.6, 9.3], "HSE06-D3(BJ)": [9.1, 10.9, 12.0], "ωB97M-V": [7.1, 9.3, 10.7], "spread": [5.3, 4.3, 3.6]}}}, "fastest_reaction_by_r²SCAN+rVV10_at_250_C": {"equation": "[C₄H₁₀O₂Si]H* + Ru(EtCp)₂ → [C₄H₁₀O₂Si]Ru(EtCp)* + EtCpH, where the inhibitor's group is in square brackets", "sort": "an attack at the inhibitor's own O–H", "lengths_at_its_top_Å": {"O–H, parting": 1.23, "H–C, forming": 1.36, "Ru–O, forming": 2.22}, "reaction_energy_with_the_by_product_in_the_gas_eV": {"r²SCAN+rVV10": 1.83, "rev-vdW-DF2": 1.86, "optB88-vdW": 1.51, "HSE06-D3(BJ)": 1.89, "ωB97M-V": 1.85, "spread": "0.38 eV (21%)"}, "desorption_barrier_of_the_by_product_eV": {"r²SCAN+rVV10": 1.59, "rev-vdW-DF2": 1.58, "optB88-vdW": 1.73, "HSE06-D3(BJ)": 1.4, "ωB97M-V": 1.47, "spread": "0.33 eV (21%)"}, "vibrations": "estimated", "log10_prefactor_per_second_at_250_C": 12.8}}}, "precursor_on_a_layer_with_one_molecule_missing": {"SiO₂": {"cell": "1.45 nm², with 152 atoms in the slab and its layer, 1×1 k-points and a cutoff of 540 eV", "whole_molecule": {"held_by": "no bond or hydrogen bond, going by distances", "shortest_distances_Å": {"its C to an inhibitor's H": 2.12}, "height_of_its_Ru_above_the_undisturbed_layer's_highest_heavy_atom_Å": -1.2, "bader_charge_of_the_bound_molecule_e": 0.04, "binding_energy_eV": {"r²SCAN+rVV10": -1.04, "rev-vdW-DF2": -0.98, "optB88-vdW": -1.38, "HSE06-D3(BJ)": -1.11, "ωB97M-V": -1.13, "spread": "0.40 eV (38%)"}, "vibrations": "estimated", "desorption": {"log10_prefactor_per_second_at_250_C": 18.2, "log10_rate_constant_per_second": {"r²SCAN+rVV10": [7.2, 9.3, 10.7], "rev-vdW-DF2": [8.0, 9.9, 11.3], "optB88-vdW": [3.1, 6.0, 8.0], "HSE06-D3(BJ)": [6.4, 8.7, 10.2], "ωB97M-V": [6.1, 8.4, 10.0], "spread": [4.9, 3.9, 3.3]}}}, "fastest_reaction_by_r²SCAN+rVV10_at_250_C": {"equation": "O–H* + Ru(EtCp)₂ → O–Ru(EtCp)* + EtCpH", "doubts": ["Some of these results are doubtful; see the notes after them."], "sort": "exchange of its EtCp with the face's O–H", "lengths_at_its_top_Å": {"O–H, parting": 1.22, "H–C, forming": 1.41, "Ru–O, forming": 2.29}, "reaction_energy_with_the_by_product_in_the_gas_eV": {"r²SCAN+rVV10": 1.4, "rev-vdW-DF2": 1.45, "optB88-vdW": 1.11, "HSE06-D3(BJ)": 1.42, "ωB97M-V": 1.37, "spread": "0.34 eV (24%)"}, "desorption_barrier_of_the_by_product_eV": {"r²SCAN+rVV10": 1.41, "rev-vdW-DF2": 1.41, "optB88-vdW": 1.6, "HSE06-D3(BJ)": 1.2, "ωB97M-V": 1.27, "spread": "0.40 eV (28%)"}, "vibrations": "estimated", "log10_prefactor_per_second_at_250_C": 12.8, "notes_on_the_results": {"doubts": ["Its saddle wasn't followed down to the reactants and the products."]}}, "other_reactions": [{"equation": "[C₄H₁₀O₂Si]H* + Ru(EtCp)₂ → [C₄H₁₀O₂Si]Ru(EtCp)* + EtCpH, where the inhibitor's group is in square brackets", "doubts": ["Some of these results are doubtful; see the notes after them."], "r²SCAN+rVV10": {"reaction_energy_with_the_by_product_in_the_gas_eV": 1.8}, "notes_on_the_results": {"doubts": ["Its saddle wasn't followed down to the reactants and the products."]}}]}}, "comparison": {"about": "These are calculated steps on ideal slabs, and no forecast of whether or where a film grows, even where the methods agree. A rule that we built on such steps called 22 of 50 published cases of selective deposition rightly (44%), where always saying “no selectivity” gets 25. What follows comes from the same states as the rates above. The precursor's uptake is how often an empty site gains it for at least a second. Where the bound molecule stays that long, every collision is assumed to count, less any that a calculated saddle before that state turns back. Otherwise it's the collisions times the chance of its likeliest reaction that leaves its central atom there. It has a range where a product can fall back or carry that atom off, or where the whole molecule, if it ignored its neighbours, would fill most sites but leaves within a second, as the further step that uses that state up takes a second or no time. Where r²SCAN+rVV10 has a by-product leave within that second, its calculated exit is the further step, and gives no range. By our own criterion the inhibitor stays where a lone molecule takes the layer's form within 100 s at 100 Pa, and then can't return to the gas within a second. A form that loses an H to a metal, or an acidic one to a bare metallic nitride's N or a metal's adsorbed O (whose hop to the metal is assumed), stays instead unless it's over 0.2 eV uphill in free energy, with that H adsorbed or gone as H₂ at 0.1 Pa, and always where we lack the H's energy. The layer is then taken to be complete, unless heat removes one of its molecules, or takes one over the top of a scission on a metal (other than a β hydrogen's), within a second, which may only thin it, and the precursor then has no rate. Nor has it where a form that wouldn't last crosses such a top, or loses one of two fragments other than H, sooner than it returns to the gas. Otherwise, where no form stays the surface is taken to be clean, though a few molecules may still break there, and where only another form does, whose layer wasn't calculated, the precursor has no rate. A layer is full by our own cut-off on what a further molecule gains, and a missing molecule's site is as it was before the inhibitor came. Further bonds, cross-links and reactions of a molecule's leftover ligands are left out, and only a few sorts of loss were searched. A form that has given off a by-product is assumed not to return, though on a hydroxylated oxide it might, by taking a neighbouring OH's proton.", "the_inhibitor's_fate": {"Ru(0001)": {"r²SCAN+rVV10": ["stays", "stays", "stays"], "rev-vdW-DF2": ["stays", "stays", "stays but may not fill its layer"], "optB88-vdW": ["stays", "stays", "stays"]}, "SiO₂": {"r²SCAN+rVV10": ["stays", "stays", "stays"], "rev-vdW-DF2": ["stays in another form", "reacts too slowly to stay", "reacts too slowly to stay"], "optB88-vdW": ["stays in another form", "stays", "stays"], "HSE06-D3(BJ)": ["stays in another form", "stays", "stays"], "ωB97M-V": ["stays in another form", "reacts too slowly to stay", "reacts too slowly to stay"]}}, "at_250_C": {"the inhibitor": "By r²SCAN+rVV10, on Ru(0001) the inhibitor stays, and on SiO₂ it stays. On Ru(0001) each of its molecules keeps a reactive group on its Si, whose further reactions are left out. On Ru(0001) no rate is given for the layer's loss by H₂. On SiO₂ one more molecule would still lower the free energy, by about 0.3 eV, so a real layer may be denser, and may block better. On SiO₂ each of its molecules keeps a reactive group on its Si, whose further reactions are left out. By rev-vdW-DF2 and ωB97M-V, on SiO₂ it reacts too slowly to stay. The film's own surface is like Ru(0001), so in this model further doses of the inhibitor would fare on the film as they do there."}}, "run_times": {"about": "Measured hours of all the calculations that this pair draws on, most of which other records share. A card is a GPU.", "programs": ["dft", "dft", "PET-MAD-S 1.6.0", "dft-python", "simple-dftd3 1.7"], "r²SCAN+rVV10": {"core_hours": 3663.0, "card_hours": 0.26}, "rev-vdW-DF2": {"core_hours": 412.13}, "optB88-vdW": {"core_hours": 375.92}, "HSE06-D3(BJ)": {"core_hours": 73.4, "card_hours": 0.01}, "ωB97M-V": {"core_hours": 382.86, "card_hours": 0.03}, "searches, and other runs": {"core_hours": 1441.64, "card_hours": 0.29}}}